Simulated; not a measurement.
{"material": "amorphous Ba₀.₇Mg₀.₃O₁ on 4H-SiC", "family": "amorphous insulators on GaN and silicon carbide", "design": {"channel": "4H-SiC", "host": "Ba", "guest": "Mg", "share": 0.3, "nitrogen": 0}, "what": "one periodic stack of amorphous Ba₀.₇Mg₀.₃O₁ and 4H-SiC(0001), with two interfaces", "formula": "Ba32Mg14C120H24O58Si120", "method": "Quenched from the melt with the learned potential PET-MAD, and partly relaxed in r²SCAN with the channel's inner planes held. The barriers use this stack's line-up, HSE06 edges for the channel, and dielectric-dependent PBE0 edges for the vibrating glass. The channel is two mirrored halves, whose backs are capped with hydrogen and face each other across a gap.", "check_against_measurements": {"summary": "Barriers for holes were compared with 18 photoemission values from three groups, mostly of simple oxides on GaN. A change of insulator within one group's values was 0.63 eV off, against 1.03 eV for predicting no change, but among the metal oxides alone it was hardly better than predicting no change. Barriers for electrons failed the same check (1.6 eV off, no better than no change), and oxynitrides, the interface's own dipole and the other properties are unchecked.", "properties": {"barrier for holes": {"bar": "missed, with an error in a change of 0.63 eV, where 0.5 was allowed and predicting no change gives 1.03", "least_change_taken_as_resolved": "0.65 eV"}}, "failed": {"barrier for electrons": "an error in a change of 1.63 eV, against a bar of 0.50 and 1.60 for predicting no change"}}, "known_limit": "Against 12 measured cases on GaN and SiC, ten of this method's conduction edges were within about 0.8 eV, as often high as low. MgO's was about 3 eV too low, and that of an oxide of Al and Ti 1.5 eV too high. So a change in the barrier for electrons between insulators was no better than predicting none.", "caveats": ["By our own rule, a cell is partly crystallised if its cations' strongest Bragg peak is over half a perfect crystal's. Glassy ones have 0.15 to 0.4 of it, and some lie between.", "The hybrid's gaps of these glasses can miss those of real films by about 2 eV either way. Silica's is 9.9 eV against a measured 8.9 (Afanas'ev and Stesmans, 2000), and MgO's barriers on GaN are 2.3 eV for holes and 0.1 for electrons, against a measured 1.2 and 2.8 (Supardan and colleagues, 2019)."], "quench_ps": 13.8, "partly_crystallised": false, "strongest_bragg_peak_of_the_cations": 0.23, "barriers_ev": {"electrons": -1.069, "holes": 2.126}, "r2scan_gap_at_one_k_point_ev": 1.107, "largest_force_left_ev_angstrom": 0.175, "structure_from_learned_potential": {"lattice_angstrom": [[9.228, 5.328, 0.0], [-9.228, 5.328, 0.0], [0.0, 0.0, 51.995]], "sites_fractional": [["Si", 0.0017, 0.501, 0.5188], ["Si", 0.1654, 0.832, 0.5288], ["Si", 0.9999, 0.0003, 0.5278], ["Si", 0.1708, 0.337, 0.5274], ["Si", 0.3355, 0.6681, 0.5278], ["Si", 0.3332, 0.1682, 0.5287], ["Si", 0.504, 0.5043, 0.5294], ["Si", 0.6671, 0.8376, 0.5271], ["Si", 0.5027, 0.006, 0.5281], ["Si", 0.6725, 0.3364, 0.5271], ["Si", 0.8356, 0.6707, 0.5281], ["Si", 0.836, 0.1667, 0.5264], ["C", 0.1692, 0.6681, 0.5148], ["C", 0.3332, 0.0004, 0.5162], ["C", 0.1674, 0.1686, 0.5154], ["C", 0.3368, 0.5026, 0.5156], ["C", 0.499, 0.8367, 0.5152], ["C", 0.5033, 0.3359, 0.5162], ["C", 0.6685, 0.6694, 0.5156], ["C", 0.8349, 0.0014, 0.5145], ["C", 0.6697, 0.1689, 0.5149], ["C", 0.8354, 0.5037, 0.5143], ["C", 0.0018, 0.8348, 0.5154], ["C", 0.0021, 0.3338, 0.5142], ["Si", 0.1682, 0.6682, 0.478], ["Si", 0.333, 0.0002, 0.4795], ["Si", 0.1672, 0.1668, 0.4792], ["Si", 0.3349, 0.5005, 0.4792], ["Si", 0.4999, 0.834, 0.479], ["Si", 0.4999, 0.3336, 0.4795], ["Si", 0.6667, 0.6672, 0.4793], ["Si", 0.8334, 0.9997, 0.4787], ["Si", 0.6662, 0.1661, 0.4787], ["Si", 0.8325, 0.5007, 0.4777], ["Si", 0.0003, 0.8342, 0.4792], ["Si", 0.0004, 0.3323, 0.4776], ["C", 0.1667, 0.5, 0.4666], ["C", 0.3333, 0.8333, 0.4666], ["C", 0.1667, 1.0, 0.4666], ["C", 0.3333, 0.3333, 0.4666], ["C", 0.5, 0.6667, 0.4666], ["C", 0.5, 0.1667, 0.4666], ["C", 0.6667, 0.5, 0.4666], ["C", 0.8333, 0.8333, 0.4666], ["C", 0.6667, 1.0, 0.4666], ["C", 0.8333, 0.3333, 0.4666], ["C", 0.0, 0.6667, 0.4666], ["C", 0.0, 0.1667, 0.4666], ["Si", 0.1667, 0.5, 0.4302], ["Si", 0.3333, 0.8333, 0.4302], ["Si", 0.1667, 1.0, 0.4302], ["Si", 0.3333, 0.3333, 0.4302], ["Si", 0.5, 0.6667, 0.4302], ["Si", 0.5, 0.1667, 0.4302], ["Si", 0.6667, 0.5, 0.4302], ["Si", 0.8333, 0.8333, 0.4302], ["Si", 0.6667, 1.0, 0.4302], ["Si", 0.8333, 0.3333, 0.4302], ["Si", 0.0, 0.6667, 0.4302], ["Si", 0.0, 0.1667, 0.4302], ["C", 0.1667, 0.6667, 0.4181], ["C", 0.3333, 0.0, 0.4181], ["C", 0.1667, 0.1667, 0.4181], ["C", 0.3333, 0.5, 0.4181], ["C", 0.5, 0.8333, 0.4181], ["C", 0.5, 0.3333, 0.4181], ["C", 0.6667, 0.6667, 0.4181], ["C", 0.8333, 0.0, 0.4181], ["C", 0.6667, 0.1667, 0.4181], ["C", 0.8333, 0.5, 0.4181], ["C", 0.0, 0.8333, 0.4181], ["C", 0.0, 0.3333, 0.4181], ["Si", 0.1667, 0.6667, 0.3818], ["Si", 0.3333, 0.0, 0.3818], ["Si", 0.1667, 0.1667, 0.3818], ["Si", 0.3333, 0.5, 0.3818], ["Si", 0.5, 0.8333, 0.3818], ["Si", 0.5, 0.3333, 0.3818], ["Si", 0.6667, 0.6667, 0.3818], ["Si", 0.8333, 0.0, 0.3818], ["Si", 0.6667, 0.1667, 0.3818], ["Si", 0.8333, 0.5, 0.3818], ["Si", 0.0, 0.8333, 0.3818], ["Si", 0.0, 0.3333, 0.3818], ["C", 1.0, 0.5, 0.3698], ["C", 0.1667, 0.8333, 0.3698], ["C", 0.0, 0.0, 0.3698], ["C", 0.1667, 0.3333, 0.3698], ["C", 0.3333, 0.6667, 0.3698], ["C", 0.3333, 0.1667, 0.3698], ["C", 0.5, 0.5, 0.3698], ["C", 0.6667, 0.8333, 0.3698], ["C", 0.5, 1.0, 0.3698], ["C", 0.6667, 0.3333, 0.3698], ["C", 0.8333, 0.6667, 0.3698], ["C", 0.8333, 0.1667, 0.3698], ["Si", 1.0, 0.5, 0.3334], ["Si", 0.1667, 0.8333, 0.3334], ["Si", 0.0, 0.0, 0.3334], ["Si", 0.1667, 0.3333, 0.3334], ["Si", 0.3333, 0.6667, 0.3334], ["Si", 0.3333, 0.1667, 0.3334], ["Si", 0.5, 0.5, 0.3334], ["Si", 0.6667, 0.8333, 0.3334], ["Si", 0.5, 1.0, 0.3334], ["Si", 0.6667, 0.3333, 0.3334], ["Si", 0.8333, 0.6667, 0.3334], ["Si", 0.8333, 0.1667, 0.3334], ["C", 0.1667, 0.6667, 0.3212], ["C", 0.3333, 0.0, 0.3212], ["C", 0.1667, 0.1667, 0.3212], ["C", 0.3333, 0.5, 0.3212], ["C", 0.5, 0.8333, 0.3212], ["C", 0.5, 0.3333, 0.3212], ["C", 0.6667, 0.6667, 0.3212], ["C", 0.8333, 0.0, 0.3212], ["C", 0.6667, 0.1667, 0.3212], ["C", 0.8333, 0.5, 0.3212], ["C", 0.0, 0.8333, 0.3212], ["C", 0.0, 0.3333, 0.3212], ["H", 0.1667, 0.6667, 0.3006], ["H", 0.3333, 0.0, 0.3006], ["H", 0.1667, 0.1667, 0.3006], ["H", 0.3333, 0.5, 0.3006], ["H", 0.5, 0.8333, 0.3006], ["H", 0.5, 0.3333, 0.3006], ["H", 0.6667, 0.6667, 0.3006], ["H", 0.8333, 0.0, 0.3006], ["H", 0.6667, 0.1667, 0.3006], ["H", 0.8333, 0.5, 0.3006], ["H", 0.0, 0.8333, 0.3006], ["H", 0.0, 0.3333, 0.3006], ["Si", 0.0039, 0.5048, 0.999], ["Si", 0.1644, 0.8359, 0.9986], ["Si", 0.0023, 0.9996, 0.999], ["Si", 0.1689, 0.3365, 0.9987], ["Si", 0.338, 0.6677, 0.9975], ["Si", 0.3354, 0.1672, 0.0115], ["Si", 0.4948, 0.4942, 0.9991], ["Si", 0.6694, 0.8401, 0.9994], ["Si", 0.5018, 0.0031, 0.9986], ["Si", 0.6694, 0.3338, 0.999], ["Si", 0.8299, 0.6683, 0.998], ["Si", 0.837, 0.1729, 0.9992], ["C", 0.171, 0.6712, 0.0108], ["C", 0.3337, 0.9987, 0.0127], ["C", 0.1676, 0.1681, 0.0125], ["C", 0.3334, 0.5004, 0.0117], ["C", 0.501, 0.8364, 0.0113], ["C", 0.5039, 0.3343, 0.0131], ["C", 0.6631, 0.6666, 0.0109], ["C", 0.838, 0.0048, 0.0118], ["C", 0.6678, 0.168, 0.0117], ["C", 0.834, 0.5025, 0.0114], ["C", 0.998, 0.8329, 0.0116], ["C", 0.0033, 0.3373, 0.0117], ["Si", 0.1672, 0.6671, 0.0475], ["Si", 0.3334, 0.9977, 0.0494], ["Si", 0.1648, 0.1669, 0.0493], ["Si", 0.3332, 0.5011, 0.0478], ["Si", 0.5003, 0.8336, 0.0477], ["Si", 0.5026, 0.3354, 0.0496], ["Si", 0.666, 0.6671, 0.0476], ["Si", 0.8337, 0.0004, 0.048], ["Si", 0.6675, 0.1668, 0.0479], ["Si", 0.834, 0.5007, 0.0477], ["Si", 0.9986, 0.8321, 0.0478], ["Si", 0.0007, 0.3346, 0.0479], ["C", 0.1667, 0.5, 0.0604], ["C", 0.3333, 0.8333, 0.0604], ["C", 0.1667, 1.0, 0.0604], ["C", 0.3333, 0.3333, 0.0604], ["C", 0.5, 0.6667, 0.0604], ["C", 0.5, 0.1667, 0.0604], ["C", 0.6667, 0.5, 0.0604], ["C", 0.8333, 0.8333, 0.0604], ["C", 0.6667, 1.0, 0.0604], ["C", 0.8333, 0.3333, 0.0604], ["C", 0.0, 0.6667, 0.0604], ["C", 0.0, 0.1667, 0.0604], ["Si", 0.1667, 0.5, 0.0968], ["Si", 0.3333, 0.8333, 0.0968], ["Si", 0.1667, 1.0, 0.0968], ["Si", 0.3333, 0.3333, 0.0968], ["Si", 0.5, 0.6667, 0.0968], ["Si", 0.5, 0.1667, 0.0968], ["Si", 0.6667, 0.5, 0.0968], ["Si", 0.8333, 0.8333, 0.0968], ["Si", 0.6667, 1.0, 0.0968], ["Si", 0.8333, 0.3333, 0.0968], ["Si", 0.0, 0.6667, 0.0968], ["Si", 0.0, 0.1667, 0.0968], ["C", 0.1667, 0.6667, 0.109], ["C", 0.3333, 0.0, 0.109], ["C", 0.1667, 0.1667, 0.109], ["C", 0.3333, 0.5, 0.109], ["C", 0.5, 0.8333, 0.109], ["C", 0.5, 0.3333, 0.109], ["C", 0.6667, 0.6667, 0.109], ["C", 0.8333, 0.0, 0.109], ["C", 0.6667, 0.1667, 0.109], ["C", 0.8333, 0.5, 0.109], ["C", 0.0, 0.8333, 0.109], ["C", 0.0, 0.3333, 0.109], ["Si", 0.1667, 0.6667, 0.1453], ["Si", 0.3333, 0.0, 0.1453], ["Si", 0.1667, 0.1667, 0.1453], ["Si", 0.3333, 0.5, 0.1453], ["Si", 0.5, 0.8333, 0.1453], ["Si", 0.5, 0.3333, 0.1453], ["Si", 0.6667, 0.6667, 0.1453], ["Si", 0.8333, 0.0, 0.1453], ["Si", 0.6667, 0.1667, 0.1453], ["Si", 0.8333, 0.5, 0.1453], ["Si", 0.0, 0.8333, 0.1453], ["Si", 0.0, 0.3333, 0.1453], ["C", 1.0, 0.5, 0.1573], ["C", 0.1667, 0.8333, 0.1573], ["C", 0.0, 0.0, 0.1573], ["C", 0.1667, 0.3333, 0.1573], ["C", 0.3333, 0.6667, 0.1573], ["C", 0.3333, 0.1667, 0.1573], ["C", 0.5, 0.5, 0.1573], ["C", 0.6667, 0.8333, 0.1573], ["C", 0.5, 1.0, 0.1573], ["C", 0.6667, 0.3333, 0.1573], ["C", 0.8333, 0.6667, 0.1573], ["C", 0.8333, 0.1667, 0.1573], ["Si", 1.0, 0.5, 0.1937], ["Si", 0.1667, 0.8333, 0.1937], ["Si", 0.0, 0.0, 0.1937], ["Si", 0.1667, 0.3333, 0.1937], ["Si", 0.3333, 0.6667, 0.1937], ["Si", 0.3333, 0.1667, 0.1937], ["Si", 0.5, 0.5, 0.1937], ["Si", 0.6667, 0.8333, 0.1937], ["Si", 0.5, 1.0, 0.1937], ["Si", 0.6667, 0.3333, 0.1937], ["Si", 0.8333, 0.6667, 0.1937], ["Si", 0.8333, 0.1667, 0.1937], ["C", 0.1667, 0.6667, 0.2058], ["C", 0.3333, 0.0, 0.2058], ["C", 0.1667, 0.1667, 0.2058], ["C", 0.3333, 0.5, 0.2058], ["C", 0.5, 0.8333, 0.2058], ["C", 0.5, 0.3333, 0.2058], ["C", 0.6667, 0.6667, 0.2058], ["C", 0.8333, 0.0, 0.2058], ["C", 0.6667, 0.1667, 0.2058], ["C", 0.8333, 0.5, 0.2058], ["C", 0.0, 0.8333, 0.2058], ["C", 0.0, 0.3333, 0.2058], ["H", 0.1667, 0.6667, 0.2264], ["H", 0.3333, 0.0, 0.2264], ["H", 0.1667, 0.1667, 0.2264], ["H", 0.3333, 0.5, 0.2264], ["H", 0.5, 0.8333, 0.2264], ["H", 0.5, 0.3333, 0.2264], ["H", 0.6667, 0.6667, 0.2264], ["H", 0.8333, 0.0, 0.2264], ["H", 0.6667, 0.1667, 0.2264], ["H", 0.8333, 0.5, 0.2264], ["H", 0.0, 0.8333, 0.2264], ["H", 0.0, 0.3333, 0.2264], ["Ba", 0.0271, 0.7511, 0.7253], ["O", 0.659, 0.8469, 0.5579], ["Mg", 0.1241, 0.8087, 0.838], ["O", 0.9936, 0.0015, 0.559], ["O", 0.1429, 0.9383, 0.8099], ["Ba", 0.3519, 0.2634, 0.654], ["O", 0.1013, 0.1897, 0.6717], ["O", 0.1745, 0.8633, 0.9681], ["O", 0.8615, 0.0726, 0.9178], ["O", 0.1603, 0.649, 0.8277], ["Ba", 0.3467, 0.7125, 0.8635], ["O", 0.6867, 0.0863, 0.7439], ["O", 0.0591, 0.1819, 0.6115], ["O", 0.567, 0.2511, 0.8603], ["Ba", 0.9883, 0.3137, 0.643], ["O", 0.5516, 0.9655, 0.8853], ["O", 0.7367, 0.2604, 0.6103], ["O", 0.916, 0.7857, 0.6832], ["Mg", 0.7288, 0.9494, 0.8916], ["O", 0.9338, 0.7257, 0.6208], ["O", 0.1631, 0.5615, 0.6333], ["O", 0.5209, 0.022, 0.56], ["Ba", 0.7313, 0.1626, 0.8422], ["O", 0.3495, 0.6664, 0.9665], ["Mg", 0.4252, 0.0625, 0.8803], ["O", 0.8401, 0.1783, 0.9679], ["Ba", 0.9723, 0.5703, 0.5862], ["Ba", 0.5323, 0.0396, 0.7059], ["Ba", 0.7489, 0.5073, 0.8797], ["Ba", 0.4821, 0.3921, 0.8247], ["Mg", 0.7027, 0.1848, 0.5754], ["Ba", 0.6513, 0.165, 0.9309], ["O", 0.488, 0.0108, 0.9679], ["Ba", 0.1595, 0.9783, 0.5928], ["O", 0.1517, 0.3355, 0.7417], ["Mg", 0.7434, 0.7831, 0.8534], ["Ba", 0.0409, 0.363, 0.9335], ["O", 0.2655, 0.7893, 0.7018], ["Ba", 0.9034, 0.7362, 0.7914], ["O", 0.7284, 0.7531, 0.8924], ["Ba", 0.0205, 0.9099, 0.8932], ["O", 0.9087, 0.3016, 0.8041], ["O", 0.5478, 0.6682, 0.8379], ["Ba", 0.3096, 0.8244, 0.9365], ["O", 0.1691, 0.3216, 0.968], ["Ba", 0.0288, 0.0884, 0.826], ["O", 0.3317, 0.6737, 0.5589], ["Ba", 0.2031, 0.1751, 0.7152], ["Ba", 0.7127, 0.7928, 0.7108], ["O", 0.7003, 0.3447, 0.558], ["O", 0.919, 0.7584, 0.8494], ["O", 0.8515, 0.1771, 0.5577], ["O", 0.3239, 0.0351, 0.6347], ["Ba", 0.7631, 0.3525, 0.7623], ["Ba", 0.3048, 0.1702, 0.9536], ["Mg", 0.2102, 0.0596, 0.7806], ["Ba", 0.7185, 0.7321, 0.593], ["O", 0.0026, 0.5085, 0.9677], ["O", 0.3296, 0.167, 0.5597], ["Ba", 0.521, 0.3255, 0.5905], ["Ba", 0.7351, 0.5445, 0.657], ["O", 0.1558, 0.8089, 0.5594], ["O", 0.8297, 0.9975, 0.8584], ["O", 0.5544, 0.282, 0.6864], ["Mg", 0.3101, 0.3712, 0.7643], ["O", 0.5217, 0.8172, 0.6106], ["O", 0.8186, 0.9207, 0.7964], ["O", 0.8191, 0.6639, 0.9666], ["Ba", 0.4426, 0.6702, 0.6548], ["O", 0.2397, 0.8912, 0.8688], ["O", 0.5057, 0.5085, 0.5607], ["O", 0.5474, 0.5658, 0.6879], ["O", 0.6661, 0.3367, 0.9679], ["Mg", 0.8355, 0.5064, 0.9524], ["O", 0.0154, 0.0121, 0.968], ["Mg", 0.493, 0.8423, 0.5748], ["O", 0.088, 0.979, 0.7506], ["Ba", 0.9167, 0.9666, 0.6514], ["O", 0.3655, 0.0878, 0.9148], ["Ba", 0.3046, 0.4997, 0.5946], ["O", 0.6558, 0.925, 0.6732], ["O", 0.4496, 0.5855, 0.7668], ["Ba", 0.5962, 0.6563, 0.9394], ["Mg", 0.5876, 0.5164, 0.7603], ["O", 0.6651, 0.4796, 0.7913], ["O", 0.7365, 0.5755, 0.7339], ["Ba", 0.2451, 0.5984, 0.7377], ["Ba", 0.5538, 0.7938, 0.797], ["O", 0.0329, 0.5737, 0.7668], ["Mg", 0.8555, 0.0191, 0.9531], ["O", 0.5215, 0.5043, 0.6259], ["Ba", 0.9183, 0.1328, 0.7638], ["O", 0.8371, 0.6588, 0.5588], ["Mg", 0.0518, 0.5079, 0.8014], ["O", 0.1571, 0.3399, 0.5583], ["O", 0.6828, 0.8591, 0.9683], ["O", 0.2597, 0.2485, 0.7941], ["Ba", 0.1523, 0.7821, 0.6549], ["O", 0.8378, 0.4482, 0.9172], ["Ba", 0.5657, 0.0411, 0.6356], ["Mg", 0.5691, 0.4286, 0.7111], ["Mg", 0.0069, 0.1699, 0.5758], ["O", 0.4791, 0.4572, 0.9689], ["O", 0.4433, 0.3383, 0.7417]]}, "structure_after_r2scan": {"lattice_angstrom": [[9.228, 5.328, 0.0], [-9.228, 5.328, 0.0], [0.0, 0.0, 51.995]], "sites_fractional": [["Si", 0.0006, 0.499, 0.5184], ["Si", 0.1636, 0.8299, 0.5284], ["Si", 0.9982, 0.9969, 0.5275], ["Si", 0.1682, 0.3337, 0.5278], ["Si", 0.3332, 0.6653, 0.5275], ["Si", 0.3302, 0.1647, 0.5288], ["Si", 0.5026, 0.5024, 0.5293], ["Si", 0.6657, 0.8358, 0.5273], ["Si", 0.5004, 0.0032, 0.528], ["Si", 0.6718, 0.3338, 0.5272], ["Si", 0.8344, 0.6691, 0.5277], ["Si", 0.8339, 0.1646, 0.5265], ["C", 0.1679, 0.6664, 0.5145], ["C", 0.3318, 0.9984, 0.5162], ["C", 0.1658, 0.1665, 0.5155], ["C", 0.3347, 0.4997, 0.5158], ["C", 0.4978, 0.8345, 0.5153], ["C", 0.5019, 0.3336, 0.5167], ["C", 0.6672, 0.6678, 0.5157], ["C", 0.8335, 0.9997, 0.5147], ["C", 0.6679, 0.1665, 0.515], ["C", 0.834, 0.5016, 0.5144], ["C", 0.0004, 0.8326, 0.5151], ["C", 0.0006, 0.3318, 0.5144], ["Si", 0.1679, 0.6677, 0.4778], ["Si", 0.3327, 0.9999, 0.4795], ["Si", 0.167, 0.1666, 0.4792], ["Si", 0.3344, 0.4998, 0.4793], ["Si", 0.4997, 0.8336, 0.4791], ["Si", 0.4998, 0.333, 0.4797], ["Si", 0.6667, 0.6672, 0.4793], ["Si", 0.8329, 0.9994, 0.4788], ["Si", 0.6659, 0.1656, 0.4788], ["Si", 0.8325, 0.5005, 0.4777], ["Si", 0.0001, 0.8339, 0.479], ["Si", 0.0002, 0.332, 0.4776], ["C", 0.1667, 0.5, 0.4666], ["C", 0.3333, 0.8333, 0.4666], ["C", 0.1667, 1.0, 0.4666], ["C", 0.3333, 0.3333, 0.4666], ["C", 0.5, 0.6667, 0.4666], ["C", 0.5, 0.1667, 0.4666], ["C", 0.6667, 0.5, 0.4666], ["C", 0.8333, 0.8333, 0.4666], ["C", 0.6667, 1.0, 0.4666], ["C", 0.8333, 0.3333, 0.4666], ["C", 0.0, 0.6667, 0.4666], ["C", 0.0, 0.1667, 0.4666], ["Si", 0.1667, 0.5, 0.4302], ["Si", 0.3333, 0.8333, 0.4302], ["Si", 0.1667, 1.0, 0.4302], ["Si", 0.3333, 0.3333, 0.4302], ["Si", 0.5, 0.6667, 0.4302], ["Si", 0.5, 0.1667, 0.4302], ["Si", 0.6667, 0.5, 0.4302], ["Si", 0.8333, 0.8333, 0.4302], ["Si", 0.6667, 1.0, 0.4302], ["Si", 0.8333, 0.3333, 0.4302], ["Si", 0.0, 0.6667, 0.4302], ["Si", 0.0, 0.1667, 0.4302], ["C", 0.1667, 0.6667, 0.4181], ["C", 0.3333, 0.0, 0.4181], ["C", 0.1667, 0.1667, 0.4181], ["C", 0.3333, 0.5, 0.4181], ["C", 0.5, 0.8333, 0.4181], ["C", 0.5, 0.3333, 0.4181], ["C", 0.6667, 0.6667, 0.4181], ["C", 0.8333, 0.0, 0.4181], ["C", 0.6667, 0.1667, 0.4181], ["C", 0.8333, 0.5, 0.4181], ["C", 0.0, 0.8333, 0.4181], ["C", 0.0, 0.3333, 0.4181], ["Si", 0.1667, 0.6667, 0.3818], ["Si", 0.3333, 0.0, 0.3818], ["Si", 0.1667, 0.1667, 0.3818], ["Si", 0.3333, 0.5, 0.3818], ["Si", 0.5, 0.8333, 0.3818], ["Si", 0.5, 0.3333, 0.3818], ["Si", 0.6667, 0.6667, 0.3818], ["Si", 0.8333, 0.0, 0.3818], ["Si", 0.6667, 0.1667, 0.3818], ["Si", 0.8333, 0.5, 0.3818], ["Si", 0.0, 0.8333, 0.3818], ["Si", 0.0, 0.3333, 0.3818], ["C", 1.0, 0.5, 0.3698], ["C", 0.1667, 0.8333, 0.3698], ["C", 0.0, 0.0, 0.3698], ["C", 0.1667, 0.3333, 0.3698], ["C", 0.3333, 0.6667, 0.3698], ["C", 0.3333, 0.1667, 0.3698], ["C", 0.5, 0.5, 0.3698], ["C", 0.6667, 0.8333, 0.3698], ["C", 0.5, 1.0, 0.3698], ["C", 0.6667, 0.3333, 0.3698], ["C", 0.8333, 0.6667, 0.3698], ["C", 0.8333, 0.1667, 0.3698], ["Si", 1.0, 0.5, 0.3334], ["Si", 0.1667, 0.8333, 0.3334], ["Si", 0.0, 0.0, 0.3334], ["Si", 0.1667, 0.3333, 0.3334], ["Si", 0.3333, 0.6667, 0.3334], ["Si", 0.3333, 0.1667, 0.3334], ["Si", 0.5, 0.5, 0.3334], ["Si", 0.6667, 0.8333, 0.3334], ["Si", 0.5, 1.0, 0.3334], ["Si", 0.6667, 0.3333, 0.3334], ["Si", 0.8333, 0.6667, 0.3334], ["Si", 0.8333, 0.1667, 0.3334], ["C", 0.1667, 0.6667, 0.3212], ["C", 0.3333, 0.0, 0.3212], ["C", 0.1667, 0.1667, 0.3212], ["C", 0.3333, 0.5, 0.3212], ["C", 0.5, 0.8333, 0.3212], ["C", 0.5, 0.3333, 0.3212], ["C", 0.6667, 0.6667, 0.3212], ["C", 0.8333, 0.0, 0.3212], ["C", 0.6667, 0.1667, 0.3212], ["C", 0.8333, 0.5, 0.3212], ["C", 0.0, 0.8333, 0.3212], ["C", 0.0, 0.3333, 0.3212], ["H", 0.1667, 0.6667, 0.3006], ["H", 0.3333, 0.0, 0.3006], ["H", 0.1667, 0.1667, 0.3006], ["H", 0.3333, 0.5, 0.3006], ["H", 0.5, 0.8333, 0.3006], ["H", 0.5, 0.3333, 0.3006], ["H", 0.6667, 0.6667, 0.3006], ["H", 0.8333, 0.0, 0.3006], ["H", 0.6667, 0.1667, 0.3006], ["H", 0.8333, 0.5, 0.3006], ["H", 0.0, 0.8333, 0.3006], ["H", 0.0, 0.3333, 0.3006], ["Si", 0.0013, 0.5036, 0.9991], ["Si", 0.1624, 0.8349, 0.9989], ["Si", 0.0011, 0.9984, 0.9994], ["Si", 0.1685, 0.3353, 0.9991], ["Si", 0.3357, 0.6654, 0.9978], ["Si", 0.3342, 0.1659, 0.0109], ["Si", 0.4931, 0.4915, 0.9996], ["Si", 0.6662, 0.8367, 0.9998], ["Si", 0.4991, 1.0, 0.9989], ["Si", 0.6667, 0.3306, 0.9994], ["Si", 0.828, 0.6675, 0.998], ["Si", 0.8345, 0.1692, 0.9991], ["C", 0.169, 0.6695, 0.0107], ["C", 0.3321, 0.9975, 0.0127], ["C", 0.1663, 0.1669, 0.0126], ["C", 0.3321, 0.4993, 0.012], ["C", 0.4987, 0.8339, 0.0115], ["C", 0.5027, 0.3323, 0.0133], ["C", 0.6617, 0.6648, 0.011], ["C", 0.8357, 0.0025, 0.0117], ["C", 0.6664, 0.1653, 0.0115], ["C", 0.832, 0.5012, 0.0111], ["C", 0.9961, 0.8311, 0.0116], ["C", 0.001, 0.3354, 0.0113], ["Si", 0.1669, 0.6668, 0.0475], ["Si", 0.3331, 0.9978, 0.0494], ["Si", 0.1648, 0.1667, 0.0494], ["Si", 0.333, 0.5009, 0.048], ["Si", 0.4999, 0.8332, 0.0478], ["Si", 0.5022, 0.3347, 0.0496], ["Si", 0.6656, 0.6666, 0.0476], ["Si", 0.8334, 0.0001, 0.048], ["Si", 0.6672, 0.1661, 0.0479], ["Si", 0.8335, 0.5004, 0.0477], ["Si", 0.9981, 0.8317, 0.0479], ["Si", 0.0003, 0.3343, 0.0478], ["C", 0.1667, 0.5, 0.0604], ["C", 0.3333, 0.8333, 0.0604], ["C", 0.1667, 1.0, 0.0604], ["C", 0.3333, 0.3333, 0.0604], ["C", 0.5, 0.6667, 0.0604], ["C", 0.5, 0.1667, 0.0604], ["C", 0.6667, 0.5, 0.0604], ["C", 0.8333, 0.8333, 0.0604], ["C", 0.6667, 1.0, 0.0604], ["C", 0.8333, 0.3333, 0.0604], ["C", 0.0, 0.6667, 0.0604], ["C", 0.0, 0.1667, 0.0604], ["Si", 0.1667, 0.5, 0.0968], ["Si", 0.3333, 0.8333, 0.0968], ["Si", 0.1667, 1.0, 0.0968], ["Si", 0.3333, 0.3333, 0.0968], ["Si", 0.5, 0.6667, 0.0968], ["Si", 0.5, 0.1667, 0.0968], ["Si", 0.6667, 0.5, 0.0968], ["Si", 0.8333, 0.8333, 0.0968], ["Si", 0.6667, 1.0, 0.0968], ["Si", 0.8333, 0.3333, 0.0968], ["Si", 0.0, 0.6667, 0.0968], ["Si", 0.0, 0.1667, 0.0968], ["C", 0.1667, 0.6667, 0.109], ["C", 0.3333, 0.0, 0.109], ["C", 0.1667, 0.1667, 0.109], ["C", 0.3333, 0.5, 0.109], ["C", 0.5, 0.8333, 0.109], ["C", 0.5, 0.3333, 0.109], ["C", 0.6667, 0.6667, 0.109], ["C", 0.8333, 0.0, 0.109], ["C", 0.6667, 0.1667, 0.109], ["C", 0.8333, 0.5, 0.109], ["C", 0.0, 0.8333, 0.109], ["C", 0.0, 0.3333, 0.109], ["Si", 0.1667, 0.6667, 0.1453], ["Si", 0.3333, 0.0, 0.1453], ["Si", 0.1667, 0.1667, 0.1453], ["Si", 0.3333, 0.5, 0.1453], ["Si", 0.5, 0.8333, 0.1453], ["Si", 0.5, 0.3333, 0.1453], ["Si", 0.6667, 0.6667, 0.1453], ["Si", 0.8333, 0.0, 0.1453], ["Si", 0.6667, 0.1667, 0.1453], ["Si", 0.8333, 0.5, 0.1453], ["Si", 0.0, 0.8333, 0.1453], ["Si", 0.0, 0.3333, 0.1453], ["C", 1.0, 0.5, 0.1573], ["C", 0.1667, 0.8333, 0.1573], ["C", 0.0, 0.0, 0.1573], ["C", 0.1667, 0.3333, 0.1573], ["C", 0.3333, 0.6667, 0.1573], ["C", 0.3333, 0.1667, 0.1573], ["C", 0.5, 0.5, 0.1573], ["C", 0.6667, 0.8333, 0.1573], ["C", 0.5, 1.0, 0.1573], ["C", 0.6667, 0.3333, 0.1573], ["C", 0.8333, 0.6667, 0.1573], ["C", 0.8333, 0.1667, 0.1573], ["Si", 1.0, 0.5, 0.1937], ["Si", 0.1667, 0.8333, 0.1937], ["Si", 0.0, 0.0, 0.1937], ["Si", 0.1667, 0.3333, 0.1937], ["Si", 0.3333, 0.6667, 0.1937], ["Si", 0.3333, 0.1667, 0.1937], ["Si", 0.5, 0.5, 0.1937], ["Si", 0.6667, 0.8333, 0.1937], ["Si", 0.5, 1.0, 0.1937], ["Si", 0.6667, 0.3333, 0.1937], ["Si", 0.8333, 0.6667, 0.1937], ["Si", 0.8333, 0.1667, 0.1937], ["C", 0.1667, 0.6667, 0.2058], ["C", 0.3333, 0.0, 0.2058], ["C", 0.1667, 0.1667, 0.2058], ["C", 0.3333, 0.5, 0.2058], ["C", 0.5, 0.8333, 0.2058], ["C", 0.5, 0.3333, 0.2058], ["C", 0.6667, 0.6667, 0.2058], ["C", 0.8333, 0.0, 0.2058], ["C", 0.6667, 0.1667, 0.2058], ["C", 0.8333, 0.5, 0.2058], ["C", 0.0, 0.8333, 0.2058], ["C", 0.0, 0.3333, 0.2058], ["H", 0.1667, 0.6667, 0.2264], ["H", 0.3333, 0.0, 0.2264], ["H", 0.1667, 0.1667, 0.2264], ["H", 0.3333, 0.5, 0.2264], ["H", 0.5, 0.8333, 0.2264], ["H", 0.5, 0.3333, 0.2264], ["H", 0.6667, 0.6667, 0.2264], ["H", 0.8333, 0.0, 0.2264], ["H", 0.6667, 0.1667, 0.2264], ["H", 0.8333, 0.5, 0.2264], ["H", 0.0, 0.8333, 0.2264], ["H", 0.0, 0.3333, 0.2264], ["Ba", 0.0057, 0.6941, 0.7267], ["O", 0.6561, 0.844, 0.5581], ["Mg", 0.0879, 0.7615, 0.843], ["O", 0.9899, 0.9919, 0.5586], ["O", 0.1227, 0.8848, 0.8124], ["Ba", 0.348, 0.2365, 0.6554], ["O", 0.0938, 0.1527, 0.672], ["O", 0.17, 0.8623, 0.9683], ["O", 0.8533, 0.0226, 0.9164], ["O", 0.1152, 0.5951, 0.8324], ["Ba", 0.3401, 0.6939, 0.8622], ["O", 0.6503, 0.0072, 0.751], ["O", 0.0228, 0.1347, 0.6116], ["O", 0.5295, 0.2183, 0.8589], ["Ba", 0.9778, 0.2812, 0.6428], ["O", 0.5287, 0.9419, 0.8854], ["O", 0.7153, 0.2399, 0.6118], ["O", 0.9038, 0.7424, 0.6843], ["Mg", 0.7008, 0.9188, 0.8909], ["O", 0.9253, 0.6995, 0.6211], ["O", 0.1602, 0.5291, 0.6347], ["O", 0.5157, 0.0166, 0.56], ["Ba", 0.703, 0.1343, 0.8421], ["O", 0.3456, 0.6615, 0.9665], ["Mg", 0.399, 0.036, 0.8811], ["O", 0.8372, 0.1701, 0.9673], ["Ba", 0.9694, 0.5617, 0.5833], ["Ba", 0.5125, 0.9797, 0.7091], ["Ba", 0.7076, 0.4747, 0.8803], ["Ba", 0.4513, 0.3557, 0.8238], ["Mg", 0.6957, 0.1757, 0.576], ["Ba", 0.6378, 0.155, 0.9318], ["O", 0.4825, 0.0027, 0.9679], ["Ba", 0.152, 0.9672, 0.5927], ["O", 0.1282, 0.2755, 0.7411], ["Mg", 0.7107, 0.7504, 0.8519], ["Ba", 0.0308, 0.3557, 0.9365], ["O", 0.248, 0.7396, 0.7042], ["Ba", 0.8844, 0.6782, 0.7944], ["O", 0.6792, 0.7149, 0.8911], ["Ba", 0.9697, 0.8579, 0.8997], ["O", 0.8916, 0.2514, 0.8053], ["O", 0.5169, 0.6361, 0.8356], ["Ba", 0.2944, 0.8136, 0.9369], ["O", 0.1712, 0.3222, 0.9681], ["Ba", 0.0075, 0.0355, 0.8291], ["O", 0.3261, 0.6693, 0.5588], ["Ba", 0.1801, 0.1101, 0.7151], ["Ba", 0.6925, 0.7306, 0.7112], ["O", 0.7022, 0.3413, 0.5582], ["O", 0.8827, 0.718, 0.8512], ["O", 0.8475, 0.1743, 0.5579], ["O", 0.3053, 0.0003, 0.6362], ["Ba", 0.7498, 0.2954, 0.7644], ["Ba", 0.2986, 0.1656, 0.9542], ["Mg", 0.1818, 0.0018, 0.7825], ["Ba", 0.7186, 0.7283, 0.5922], ["O", 0.9978, 0.5083, 0.9676], ["O", 0.3219, 0.1593, 0.5599], ["Ba", 0.5159, 0.3185, 0.5893], ["Ba", 0.7284, 0.5074, 0.6544], ["O", 0.1516, 0.8035, 0.5591], ["O", 0.7887, 0.9626, 0.8566], ["O", 0.5397, 0.2181, 0.6866], ["Mg", 0.2883, 0.3116, 0.7635], ["O", 0.5081, 0.7982, 0.6107], ["O", 0.8047, 0.8645, 0.7988], ["O", 0.8155, 0.6631, 0.9665], ["Ba", 0.4362, 0.6375, 0.6551], ["O", 0.2084, 0.8561, 0.8731], ["O", 0.5051, 0.5074, 0.5607], ["O", 0.5321, 0.5048, 0.6875], ["O", 0.6617, 0.3294, 0.9681], ["Mg", 0.8255, 0.5012, 0.9529], ["O", 0.0148, 0.012, 0.9683], ["Mg", 0.488, 0.8365, 0.5748], ["O", 0.061, 0.921, 0.7523], ["Ba", 0.9046, 0.9289, 0.6524], ["O", 0.3725, 0.088, 0.9158], ["Ba", 0.3064, 0.4995, 0.5939], ["O", 0.642, 0.8793, 0.6756], ["O", 0.4328, 0.5268, 0.7666], ["Ba", 0.5685, 0.6476, 0.9407], ["Mg", 0.5683, 0.453, 0.7604], ["O", 0.6427, 0.4166, 0.7921], ["O", 0.7191, 0.5106, 0.7344], ["Ba", 0.2251, 0.5413, 0.7382], ["Ba", 0.5449, 0.7622, 0.7918], ["O", 0.0209, 0.5231, 0.769], ["Mg", 0.8489, 0.0049, 0.9534], ["O", 0.5159, 0.4846, 0.6262], ["Ba", 0.9056, 0.0777, 0.766], ["O", 0.8352, 0.6554, 0.5586], ["Mg", 0.0332, 0.4589, 0.8042], ["O", 0.1509, 0.3317, 0.5589], ["O", 0.676, 0.8526, 0.9686], ["O", 0.2276, 0.1928, 0.794], ["Ba", 0.1398, 0.746, 0.6551], ["O", 0.8267, 0.4449, 0.917], ["Ba", 0.5525, 0.0192, 0.638], ["Mg", 0.5547, 0.3668, 0.7109], ["Mg", 0.9976, 0.1558, 0.5754], ["O", 0.4764, 0.4513, 0.9695], ["O", 0.4219, 0.2758, 0.7413]]}, "definitions": "The barrier for holes is the channel's valence edge less the insulator's, and that for electrons is the insulator's conduction edge less the channel's. By our own rule, the glass's valence edge passes over one filled level for every 20 anions, which in oxides usually puts it 0.2 to 0.7 eV under the highest, and with nitrogen can put it further. Its conduction edge passes over up to as many empty levels that are spread over fewer than ten atoms.", "run_times": ["r²SCAN and HSE06 on the channel's crystal (8 atoms): 8 s on 16 vCPUs (Intel Xeon).", "melt, quench and vibrations of the glass with PET-MAD, 6 runs (100 atoms): 1,374 to 1,744 s each on 4 vCPUs (AMD EPYC).", "r²SCAN relaxation of the glass in the DFT code, 6 runs (100 atoms): 311 to 1,390 s each on 16 vCPUs (AMD EPYC, Intel Xeon).", "levels of the glass in the DFT code, once with HSE06 and twice with dielectric-dependent PBE0, 6 runs (100 atoms): 330 to 751 s each on 16 vCPUs (AMD EPYC, Intel Xeon).", "melt and quench of the insulator on the channel with PET-MAD, 10 runs (272 atoms): 622 to 1,940 s each on 16 vCPUs (AMD EPYC, Intel Xeon).", "r²SCAN relaxation of the stack in the DFT code, 10 runs (368 atoms): 231 to 931 s each on 16 vCPUs (AMD EPYC, Intel Xeon)."]}